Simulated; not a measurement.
{"formula": "CuZnAl", "space_group": "Imm2", "property": "Bader charges", "method": {"name": "r²SCAN, with Bader's analysis of the density", "program": "our DFT code", "known_error": "In our tests on over 100 crystals, our DFT code's and VASP's mean charges of an element differed by 0.01 e in the median, and by about 0.3 e at most, in perchlorates, where our DFT code's match a calculation with all the electrons."}, "notes": ["A Bader charge is not an oxidation state: in a salt it's usually smaller, and in an alloy it also counts how the atoms share the space.", "Our own script averages the atoms' charges, and gives any maximum of the density on a bond between two like atoms of a non-metal or metalloid to those atoms.", "Electrons between the atoms, as in an electride, count as an atom's unless the density has a maximum there."], "structure": {"cell": {"a": 2.92, "b": 3.564, "c": 7.784}, "sites": [["Cu", "2a", 0, 0, 0], ["Zn", "2a", 0, 0, 0.3348], ["Al", "2a", 0, 0, 0.6628]], "relaxed_in": "r²SCAN", "starting_structure": "a calculated one from the Alexandria database"}, "values": {"mean_charges_e": {"Cu": -0.78, "Zn": -0.44, "Al": 1.22}, "mean_basin_volumes_Å3": {"Cu": 15.7, "Zn": 15.2, "Al": 9.5}}, "ground_state": {"method": "r²SCAN", "program": "our DFT code", "energy_above_hull_meV_per_atom": 93, "magnetic_order": "none"}, "run_times": {"this_property": ["Our DFT code, r²SCAN single point with Bader charges (3 atoms, 6,000 k-points): 55 s on 4 vCPUs (Intel Xeon)."]}}